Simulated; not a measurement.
{"formula": "AgMoSbO6", "space_group": "P-31c", "property": "refractive index and optical absorption", "method": {"name": "r²SCAN by independent particles, moved to HSE06's gap, without excitons, local fields, phonons or spin–orbit coupling", "program": "dft", "known_error": "In our tests on 54 crystals with direct gaps over 1.2 eV, it missed the refractive index measured below the gap by 3% on average, while Abbe numbers were about a quarter too high, and absorption near the edge was often only half the measured."}, "notes": ["The onsets share the error of HSE06's gap. In our tests on nine compounds of Cu with an early transition metal, HSE06 was usually too wide, by 0.3 eV on average, and in two such oxides of Ag it was within 0.25.", "The remaining notes are on the crystal's structure and ground state.", "r²SCAN puts Cu's and Ag's filled d levels too high, so such a compound's gap is typically 0.8 to 1.5 eV too narrow, and can close."], "caution": "Some of these results are doubtful; see the notes after them.", "structure": {"cell": {"a": 5.264, "c": 9.94}, "sites": [["Ag", "2b", 0, 0, 0], ["Mo", "2c", "1/3", "2/3", 0.25], ["Sb", "2d", "2/3", "1/3", 0.25], ["O", "12i", 0.0086, 0.388, 0.1418]], "relaxed_in": "r²SCAN", "starting_structure": "a calculated one from the Alexandria database"}, "values": {"refractive_index_at_long_wavelengths": 2.45, "electronic_permittivity": 6.01, "refractive_index_at_589_nm": 2.96, "refractive_index_at_589_nm_by_polarisation": {"across c": 3.0, "along c": 2.86}, "birefringence_at_long_wavelengths": 0.128, "birefringence_at_589_nm": 0.137, "abbe_number": null, "onset_of_direct_absorption_at_1_per_μm_eV": 1.73, "onset_above_band_gap_eV": 0.39, "onset_of_direct_absorption_at_10_per_μm_eV": 2.43, "direct_absorption_at_589_nm_per_μm": 4.1, "efficiency_of_an_ideal_solar_cell_0.5_μm_thick_by_direct_absorption_percent": 19.7}, "ground_state": {"method": "r²SCAN", "program": "dft", "energy_above_hull_meV_per_atom": 115, "magnetic_order": "none"}, "notes_on_the_results": {"notes": ["Every transition is moved up by 0.94 eV, which makes the least direct gap 1.64 eV, as in HSE06. The band gap in HSE06 is 1.35 eV, and without phonons nothing is absorbed between the two.", "The transition across r²SCAN's least direct gap, at Γ, is weak: its Kane energy 2|p|²/m is 0.11 eV, as a mean over polarisations (0.16 across c and 0.00 along c). That is summed over the 2 transitions within about 0.03 eV of the lowest. The first transition at that point whose mean Kane energy is 1 eV or more lies 1.22 eV higher.", "Some polarisation reaches 1 per μm at 1.67 eV, and at 2.02 eV all of them do, a spread of 0.35 eV. By axis, it is first reached at 1.67 eV across c and 2.02 eV along c.", "Up to 9 eV, the mean ε₂, smoothed by 0.1 eV, has peaks of 5.7 at 3.2 eV and 6.2 at 4.9 eV.", "Light of 589 nm lies above the direct gap, so the index there is the real part of a complex one, which we haven't tested and which can change fast with the wavelength. The mean index rises by 0.2976 from 656 to 486 nm, for an Abbe number of 6.6, which doesn't count, since the crystal absorbs at or near those wavelengths.", "Sunlight (AM1.5G) offers 34.9 mA/cm² above the band gap of 1.35 eV, of which a film 500 nm thick on a mirror, with no reflection at its front, absorbs 20.7 by direct transitions. With only the radiative loss of a perfect absorber with that gap, a film's efficiency would be 19.7%. That is as uncertain as the absorption near the edge.", "The shift exceeds the gap that it corrects, so the strength of the absorption near the edge is uncertain. If p, d or f levels of Sb form a band edge, spin–orbit coupling mixes them, which can brighten a weak or forbidden transition, though not one that parity forbids, and can shrink the spread between polarisations."]}, "run_times": {"this_property": ["HSE06 single point with band energies (18 atoms, 75 k-points, bands at 3 k-points): 40 s on 16 vCPUs (AMD EPYC).", "r²SCAN single point with independent-particle optics (18 atoms, 196 k-points, 147 bands, k·p interpolation between the k-points): 57 s on 4 vCPUs (AMD EPYC).", "r²SCAN single point with independent-particle optics (18 atoms, 196 k-points, 1 k-point for the optics, 34 empty bands): 21 s on 4 vCPUs (AMD EPYC).", "Together these used 16 vCPU-minutes."]}}